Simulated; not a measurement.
{"formula": "C16H20CoN14", "space_group": "P-1", "property": "electric field gradients and quadrupole couplings", "method": {"name": "r²SCAN+rVV10", "program": "dft", "known_error": "In our tests on 74 crystals, none a known magnet or with a U, 83 quadrupole couplings lay typically 10% from the measured ones, but small ones can be far off, and in four salts with nearly degenerate d orbitals Fe's Mössbauer splittings were mostly 1.6 to 3 times too large."}, "notes": ["The gradients are for atoms at rest. Vzz is the tensor's principal value of largest size. A coupling is the size of eQVzz/h, for the isotope's tabulated quadrupole moment Q (Stone, IAEA, INDC(NDS)-0833, 2021). A site's number counts its element's sites in the structure's order.", "The gradients are those of the magnetic state, whose order, uneven filling of the orbitals or slight distortion can give a site a gradient or an asymmetry that the structure's symmetry forbids. Where it makes a site's atoms differ, the largest is given. An NQR line leaves out the hyperfine field of that order, which would split it.", "Our tests had no ²H, and no ¹⁴N in a molecule. Where water or a CH₃, NH₃ or NH₄ group turns, a measured coupling is an average, and can be far smaller.", "The remaining notes are on the crystal's structure and ground state.", "Without a U, the gap in r²SCAN+rVV10 of a compound with moments on an open d shell can be several times too narrow.", "r²SCAN+rVV10 can choose the wrong magnetic order, or give one to a crystal that really has none."], "caution": "Some of these results are doubtful; see the notes after them.", "structure": {"cell": {"a": 6.529, "b": 8.025, "c": 9.312, "alpha": 68.69, "beta": 81.21, "gamma": 83.96}, "sites": [["Co", "1a", 0, 0, 0], ["C", "2i", 0.0373, 0.1855, 0.6715], ["C", "2i", 0.1425, 0.7251, 0.8381], ["C", "2i", 0.1461, 0.9197, 0.2933], ["C", "2i", 0.2277, 0.6205, 0.0862], ["C", "2i", 0.2963, 0.3766, 0.553], ["C", "2i", 0.298, 0.2966, 0.7313], ["C", "2i", 0.3792, 0.1128, 0.1408], ["C", "2i", 0.4152, 0.0662, 0.3125], ["N", "2i", 0.1082, 0.3054, 0.5347], ["N", "2i", 0.1311, 0.7257, 0.7137], ["N", "2i", 0.1384, 0.1632, 0.7881], ["N", "2i", 0.143, 0.7434, 0.9711], ["N", "2i", 0.2064, 0.0054, 0.1471], ["N", "2i", 0.2528, 0.941, 0.3962], ["N", "2i", 0.2974, 0.5221, 0.1964], ["H", "2i", 0.0594, 0.3249, 0.431], ["H", "2i", 0.2243, 0.876, 0.5136], ["H", "2i", 0.2558, 0.3989, 0.7839], ["H", "2i", 0.2849, 0.5225, 0.5083], ["H", "2i", 0.3367, 0.2553, 0.0865], ["H", "2i", 0.3949, 0.1851, 0.3449], ["H", "2i", 0.4323, 0.333, 0.4885], ["H", "2i", 0.4492, 0.2363, 0.7647], ["H", "2i", 0.4308, 0.9973, 0.6645], ["H", "2i", 0.5168, 0.0806, 0.071]], "relaxed_in": "r²SCAN+rVV10", "starting_structure": "a measured one from the Crystallography Open Database"}, "values": {"sites": {"Co": {"Vzz_1e21_V_per_m2": 16.7, "asymmetry": 0.6, "Vzz_axis": "at 83° to its shortest bond (to N)", "isotope": "59Co", "quadrupole_coupling_size_MHz": 169, "highest_NQR_line_MHz": 34.9}, "C1": {"Vzz_1e21_V_per_m2": 2.41, "asymmetry": 0.62}, "C2": {"Vzz_1e21_V_per_m2": -2.78, "asymmetry": 0.1}, "C3": {"Vzz_1e21_V_per_m2": 2.39, "asymmetry": 0.62}, "C4": {"Vzz_1e21_V_per_m2": -2.36, "asymmetry": 0.09}, "C5": {"Vzz_1e21_V_per_m2": 3.26, "asymmetry": 0.23}, "C6": {"Vzz_1e21_V_per_m2": 2.68, "asymmetry": 0.44}, "C7": {"Vzz_1e21_V_per_m2": 2.65, "asymmetry": 0.49}, "C8": {"Vzz_1e21_V_per_m2": 3.25, "asymmetry": 0.31}, "N1": {"Vzz_1e21_V_per_m2": -8.39, "asymmetry": 0.27, "isotope": "14N", "quadrupole_coupling_size_MHz": 4.15, "highest_NQR_line_MHz": 3.39}, "N2": {"Vzz_1e21_V_per_m2": -3.8, "asymmetry": 0.9, "isotope": "14N", "quadrupole_coupling_size_MHz": 1.88, "highest_NQR_line_MHz": 1.83}, "N3": {"Vzz_1e21_V_per_m2": 4.94, "asymmetry": 0.55, "isotope": "14N", "quadrupole_coupling_size_MHz": 2.44, "highest_NQR_line_MHz": 2.16}, "N4": {"Vzz_1e21_V_per_m2": 7.84, "asymmetry": 0.71, "isotope": "14N", "quadrupole_coupling_size_MHz": 3.87, "highest_NQR_line_MHz": 3.59}, "N5": {"Vzz_1e21_V_per_m2": 5.05, "asymmetry": 0.48, "isotope": "14N", "quadrupole_coupling_size_MHz": 2.49, "highest_NQR_line_MHz": 2.17}, "N6": {"Vzz_1e21_V_per_m2": -8.26, "asymmetry": 0.34, "isotope": "14N", "quadrupole_coupling_size_MHz": 4.08, "highest_NQR_line_MHz": 3.4}, "N7": {"Vzz_1e21_V_per_m2": -5.13, "asymmetry": 0.59, "isotope": "14N", "quadrupole_coupling_size_MHz": 2.53, "highest_NQR_line_MHz": 2.27}, "H1": {"Vzz_1e21_V_per_m2": 3.3, "asymmetry": 0.16, "isotope": "2H", "quadrupole_coupling_size_MHz": 0.228, "highest_NQR_line_MHz": 0.18}, "H2": {"Vzz_1e21_V_per_m2": 3.01, "asymmetry": 0.21, "isotope": "2H", "quadrupole_coupling_size_MHz": 0.208, "highest_NQR_line_MHz": 0.167}, "H3": {"Vzz_1e21_V_per_m2": 2.68, "asymmetry": 0.04, "isotope": "2H", "quadrupole_coupling_size_MHz": 0.185, "highest_NQR_line_MHz": 0.141}, "H4": {"Vzz_1e21_V_per_m2": 2.77, "asymmetry": 0.06, "isotope": "2H", "quadrupole_coupling_size_MHz": 0.191, "highest_NQR_line_MHz": 0.146}, "H5": {"Vzz_1e21_V_per_m2": 2.68, "asymmetry": 0.05, "isotope": "2H", "quadrupole_coupling_size_MHz": 0.185, "highest_NQR_line_MHz": 0.141}, "H6": {"Vzz_1e21_V_per_m2": 2.7, "asymmetry": 0.05, "isotope": "2H", "quadrupole_coupling_size_MHz": 0.186, "highest_NQR_line_MHz": 0.142}, "H7": {"Vzz_1e21_V_per_m2": 2.69, "asymmetry": 0.07, "isotope": "2H", "quadrupole_coupling_size_MHz": 0.186, "highest_NQR_line_MHz": 0.143}, "H8": {"Vzz_1e21_V_per_m2": 2.75, "asymmetry": 0.04, "isotope": "2H", "quadrupole_coupling_size_MHz": 0.19, "highest_NQR_line_MHz": 0.145}, "H9": {"Vzz_1e21_V_per_m2": 2.71, "asymmetry": 0.05, "isotope": "2H", "quadrupole_coupling_size_MHz": 0.187, "highest_NQR_line_MHz": 0.142}, "H10": {"Vzz_1e21_V_per_m2": 2.7, "asymmetry": 0.04, "isotope": "2H", "quadrupole_coupling_size_MHz": 0.186, "highest_NQR_line_MHz": 0.142}}}, "ground_state": {"method": "r²SCAN+rVV10", "program": "dft", "energy_above_hull_meV_per_atom": 207, "magnetic_order": "ferromagnetic", "kind_of_order_is_decided_in_this_method": false}, "notes_on_the_results": {"notes": ["By Löwdin's projections, Co's d orbitals hold 7.28 electrons, and dxy + dx²−y² − (dxz + dyz)/2 − dz² is +0.34, with z along the axis of Vzz. These counts move charge from anions to cations, so they compare only between sites with like neighbours, and to about 0.03 electron. A positive imbalance makes Vzz more positive, but uneven p orbitals, which aren't counted, often outweigh it.", "Where the asymmetry is near 1, Vzz's sign and axis say little.", "The remaining notes are on the crystal's structure and ground state.", "Its volume ends 6% smaller than in the measured structure from which it began. The calculation leaves out thermal and zero-point expansion.", "The magnetic order is undecided, since the lowest states are too close to rank with confidence.", "With one of its ions in another spin state, the crystal lies lower than in the state to which the values belong."]}, "run_times": {"this_property": ["r²SCAN+rVV10 single point with electric field gradients (51 atoms, 96 k-points, spin-polarised): 91 s on 16 vCPUs (AMD EPYC).", "r²SCAN+rVV10 single point (51 atoms, 96 k-points, spin-polarised): 80 s on 16 vCPUs (AMD EPYC).", "Together these used 46 vCPU-minutes."]}}